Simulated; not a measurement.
{"formula": "SnVSbO6", "space_group": "P4_2nm", "property": "refractive index and optical absorption", "method": {"name": "r²SCAN+U by independent particles, moved to HSE06's gap, without excitons, local fields, phonons or spin–orbit coupling", "program": "dft", "known_error": "We have no test on magnets, and in our tests on 54 other crystals with direct gaps over 1.2 eV, it missed the refractive index measured below the gap by 3% on average."}, "notes": ["In a magnet one shift for all transitions is crude, and those within an ion's own shell, which colour many such crystals, are missing. If p, d or f levels of Sb form a band edge, spin–orbit coupling mixes them, which can brighten a weak or forbidden transition, though not one that parity forbids, and can shrink the spread between polarisations.", "HSE06 can hold up moments and open a false gap in a compound that is really a metal, as many with one d electron or a mixed valence are.", "The onsets share the error of HSE06's gap. In our tests on seven magnetic oxides of Ti or V, HSE06's gap was 0.9 to 2.2 eV wider than the measured one.", "The remaining notes are on the crystal's structure and ground state.", "In our tests on oxides, the gap in r²SCAN with a U missed measured ones by 0.5 eV on average, and was about as often too wide as too narrow.", "r²SCAN+U can choose the wrong magnetic order, or give one to a crystal that really has none."], "caution": "Some of these results are doubtful; see the notes after them.", "structure": {"cell": {"a": 4.664, "c": 9.41}, "sites": [["Sn", "2a", 0, 0, 0], ["V", "2a", 0, 0, 0.3321], ["Sb", "2a", 0, 0, 0.6656], ["O", "4c", 0.1899, 0.1899, 0.5017], ["O", "4c", 0.1969, 0.1969, 0.8279], ["O", "4c", 0.1989, 0.1989, 0.1678]], "relaxed_in": "r²SCAN+U (U = 1 eV on V)", "starting_structure": "a guess, made by putting other elements into another crystal's structure, and relaxing or resizing it with learned potentials"}, "values": {"refractive_index_at_long_wavelengths": 2.02, "electronic_permittivity": 4.1, "refractive_index_at_589_nm": 2.07, "refractive_index_at_589_nm_by_polarisation": {"across c": 2.03, "along c": 2.15}, "birefringence_at_long_wavelengths": 0.111, "birefringence_at_589_nm": 0.12, "abbe_number": null, "onset_of_direct_absorption_at_1_per_μm_eV": 2.94, "onset_above_band_gap_eV": 0.45, "onset_of_direct_absorption_at_10_per_μm_eV": 4.85, "direct_absorption_at_589_nm_per_μm": 0, "efficiency_of_an_ideal_solar_cell_0.5_μm_thick_by_direct_absorption_percent": 3.1}, "ground_state": {"method": "r²SCAN+U", "program": "dft", "energy_above_hull_meV_per_atom": 0, "magnetic_order": "antiferromagnetic"}, "notes_on_the_results": {"notes": ["Every transition is moved up by 1.15 eV, which makes the least direct gap 2.50 eV, as in HSE06. That is also its band gap, to within 0.02 eV.", "The transition across r²SCAN+U's least direct gap is forbidden or nearly so: its Kane energy 2|p|²/m is under 0.01 eV. The first transition at that point whose mean Kane energy is 1 eV or more lies 2.20 eV higher.", "Direct absorption that is under 1 per μm, but can still matter in a thick piece, begins at the least direct gap of 2.50 eV.", "Some polarisation reaches 1 per μm at 2.90 eV, and at 3.10 eV all of them do, a spread of 0.20 eV. By axis, it is first reached at 3.09 eV across c and 2.90 eV along c. In between, the strongest absorption falls back to 1.7 per μm, at 3.04 eV.", "Up to 10 eV, the mean ε₂, smoothed by 0.1 eV, has peaks of 0.15 at 3.1 eV, 2.2 at 5.4 eV and 4.3 at 8.8 eV.", "The mean index rises by 0.0426 from 656 to 486 nm, for an Abbe number of 25.2, which doesn't count, since the crystal absorbs at or near those wavelengths.", "Sunlight (AM1.5G) offers 6.3 mA/cm² above the band gap of 2.49 eV, of which a film 500 nm thick on a mirror, with no reflection at its front, absorbs 1.5. With only the radiative loss of a perfect absorber with that gap, a film's efficiency would be 3.1%.", "The order of its spins splits polarisations that the given structure makes alike, so the spread of the onsets is unsure, and the birefringence may owe something to that order."]}, "run_times": {"this_property": ["HSE06 single point with band energies (36 atoms, 45 k-points, bands at 7 k-points, spin-polarised): 2.4 min on 32 vCPUs (AMD EPYC).", "r²SCAN+U single point with independent-particle optics (36 atoms, 96 k-points, 271 bands, k·p interpolation between the k-points, spin-polarised): 3.8 min on 16 vCPUs (AMD EPYC).", "r²SCAN+U single point with independent-particle optics (36 atoms, 96 k-points, 1 k-point for the optics, 65 empty bands, spin-polarised): 2.9 min on 16 vCPUs (AMD EPYC).", "Together these used 3.1 vCPU-hours."]}}